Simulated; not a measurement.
{"formula": "CaPdZnSn2", "space_group": "I-4m2", "property": "electric field gradients and quadrupole couplings", "method": {"name": "r²SCAN", "program": "dft", "known_error": "In our tests on 74 crystals, 83 quadrupole couplings of various elements lay typically 10% from the measured ones, and within 25% four times in five, though small ones can be far off."}, "notes": ["The gradients are for atoms at rest. Vzz is the tensor's principal value of largest size. A coupling is the size of eQVzz/h, for the isotope's tabulated quadrupole moment Q (Stone, IAEA, INDC(NDS)-0833, 2021).", "Spin–orbit coupling is left out, which can move the gradients at and beside Sn. In our tests it moved some heavy elements' by next to nothing, and Bi's in Bi₂Se₃ by over half."], "caution": "Some of these results are doubtful; see the notes after them.", "values": {"sites": {"Ca": {"Vzz_1e21_V_per_m2": 0.39, "asymmetry": 0.0, "isotope": "43Ca", "quadrupole_coupling_size_MHz": 0.385, "highest_NQR_line_MHz": 0.082}, "Pd": {"Vzz_1e21_V_per_m2": null}, "Zn": {"Vzz_1e21_V_per_m2": -0.74, "asymmetry": 0.0, "Vzz_axis": "along c", "isotope": "67Zn", "quadrupole_coupling_size_MHz": 2.19, "highest_NQR_line_MHz": 0.657}, "Sn": {"Vzz_1e21_V_per_m2": 6.87, "asymmetry": 0.06}}}, "structure": {"cell": {"a": 4.445, "c": 11.523}, "sites": [["Ca", "2a", 0, 0, 0], ["Pd", "2c", 0, 0.5, 0.25], ["Zn", "2d", 0, 0.5, 0.75], ["Sn", "4e", 0, 0, 0.3779]], "relaxed_in": "r²SCAN", "starting_structure": "a guess, made by putting other elements into a known structure and scaling its cell"}, "ground_state": {"method": "r²SCAN", "program": "dft", "energy_above_hull_meV_per_atom": 82, "magnetic_order": "none"}, "notes_on_the_results": {"notes": ["In 10²¹ V/m², Vzz comes out as −0.22 (asymmetry 0.00) at Pd. That isn't given as a value, since it changes much with the k-points.", "At Zn, a coarser mesh of k-points changes the gradient by 9%.", "At Ca and Sn, a coarser mesh of k-points may change the gradient by up to a quarter, or by 0.04 × 10²¹ V/m² where it is small."]}, "run_times": {"this_property": ["r²SCAN single point with electric field gradients (5 atoms, 3,888 k-points): 16 s on 16 vCPUs (AMD EPYC).", "r²SCAN single point with electric field gradients (5 atoms, 1,600 k-points): 22 s on 4 vCPUs (AMD EPYC).", "Together these used 5.7 vCPU-minutes."]}}